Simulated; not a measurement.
{"what": "The passage of one Cu atom through monolayer 1H-WS₂ with two neighbouring empty S columns.", "series": ["Metals through monolayer 1H-WS₂ with two neighbouring empty S columns (the metal changes)", "Cu through openings in monolayer 1H-WS₂ (the opening changes)"], "method": "Plane-wave PAW DFT in our DFT code, with a smooth cutoff about 450 eV, Gaussian smearing of 0.01 eV, a dipole correction and a search for lower electronic states at each minimum and top. Structures, and every value that names no other method, are from r²SCAN+rVV10 on Γ alone, at its own lattice constant. The values of HSE06+rVV10, rev-vdW-DF2, RPBE are single points at those structures, and not their own minima or saddles. HSE06's rVV10 has our DFT code's own fitted damping. RPBE has no dispersion. Each value under energies includes the change that r²SCAN+rVV10 gave on a Γ-centred 3×3 k-mesh. The periodic cell is neutral, with one guest, and the sheet free-standing, with no substrate, metal film or field. Energies are static, with no zero-point or thermal terms, and with collinear spin and no spin–orbit coupling.", "search": "The learned potential PET-MAD-S 1.6 proposed the structures: it dropped the atom on up to ten spots of each face (or of one, where they're alike) and put it at 16 random places in the sheet, all within 3.0 Å of the defect's middle, and relaxed 14 ways through, of which 3 had their minima relaxed in DFT. The minima and tops given here were then relaxed in r²SCAN+rVV10, with every atom free and the cell fixed, the tops by a climbing elastic band. The atom was also dropped into the widest channel in r²SCAN+rVV10 itself. The path is the lowest over all those hops, which may be joined through copies by symmetry. Hops that looked far lower than the highest weren't climbed. No path was tried on which the atom stays behind in place of one of the sheet's, so a lower route may exist.", "lab_check": "The barriers are unchecked, as we found no measured one for a metal's passage through a known opening. Against related measurements, mostly on supported sheets or bulk crystals, r²SCAN+rVV10 missed two of our marks. Taking a top under the free atom's energy plus 0.3 eV as passable, it gave 4 of 5 reported outcomes (3 of them inferred with DFT's help), but not the only one that was blocked, Au at bilayer silica. For K on graphene it gave a binding 46% (0.46 eV) stronger, and a height just over 7% lower, than those on graphite, against marks of 25% and 7%. It met our marks on 6 bond lengths in graphene's holes (1.2% off on average; 4 are EXAFS fits of N-doped carbon powders) and on adatoms' sites and magnetism (5 of 6 right, but not Co's site).", "known_errors": "The search can miss a lower path or minimum. A second one, with other random starts and twice the effort, moved 5 of 58 random cases' barriers by over 0.1 eV: one down by 0.4 eV (53%), and four up by 8 to 14%. Another learned potential led DFT to a barrier over 0.1 eV lower in 2 of 27 (by 4 to 5%), and to such a deeper minimum in 1 of 28 (by 7% of its binding). Cells about twice as large moved 10 barriers by 0.05 eV on average (1.5% of their mean, but 45% of the smallest), and their binding energies by up to 7%, though the cases that depend most on the k-mesh weren't among them. In 4 cases VASP, on the same structures, differed by up to 0.02 eV in the barrier (at most 8%) and up to 0.13 eV in the binding energy (29% of that one).", "definitions": "A minimum counts if the guest has pulled none of the sheet's atoms from its place and lies within 3.8 Å of the defect's axis, or else only where no other was found. A landing is the lowest such one that an atom dropped from that side relaxed into, which can lie within the sheet, or at which the proposed paths stopped at over 2.1 Å from the middle on that side, if the way from there has the same top. A barrier is the path's top over that landing, so it leaves out the energy to get away again afterwards. The binding energy is the free atom's and the empty sheet's, less that of the deepest minimum that counts, which needn't lie on the path. A height is over the sheet's middle plane, as that lies about the atom. The solid metal is fcc Cu.", "empty_sheet": {"cell": "W27S50", "unstrained_lattice_constant_A": 3.17, "faces_are_alike": true, "widest_straight_channel_radius_to_the_nuclei_A": 1.65, "cell_moment_muB": {"r²SCAN+rVV10": 0.0, "HSE06+rVV10": 0.0, "rev-vdW-DF2": 0.0, "RPBE": 0.0}, "highest_filled_and_lowest_empty_level_from_the_upper_vacuum_eV": {"r²SCAN+rVV10": [-5.85, -5.03], "HSE06+rVV10": [-6.12, -4.89]}, "about": "This is the lowest form that was found from starts near the plain cut. One whose atoms have hopped to other sites could be lower.", "largest_move_as_the_opening_relaxed_A": 0.28}, "free_atom_moment_muB": {"r²SCAN+rVV10": 1.0, "HSE06+rVV10": 1.0, "rev-vdW-DF2": 1.0, "RPBE": 1.0}, "energies": {"barrier_from_above_eV": {"r²SCAN+rVV10": 1.86, "HSE06+rVV10": 2.16, "rev-vdW-DF2": 2.13, "RPBE": 2.36}, "binding_energy_eV": {"r²SCAN+rVV10": 3.41, "HSE06+rVV10": 3.17, "rev-vdW-DF2": 2.96, "RPBE": 2.34}, "top_over_the_free_atom_eV": {"r²SCAN+rVV10": -1.55, "HSE06+rVV10": -1.01, "rev-vdW-DF2": -0.82, "RPBE": 0.02}, "deepest_minimum_over_the_solid_metal_eV": {"r²SCAN+rVV10": 0.73}, "top_over_the_solid_metal_eV": {"r²SCAN+rVV10": 2.59}, "deepest_minimum_over_an_adatom_on_the_perfect_sheet_eV": {"r²SCAN+rVV10": -1.96, "HSE06+rVV10": -2.21, "rev-vdW-DF2": -1.85, "RPBE": -1.8}, "top_over_an_adatom_on_the_perfect_sheet_eV": {"r²SCAN+rVV10": -0.1, "HSE06+rVV10": -0.05, "rev-vdW-DF2": 0.29, "RPBE": 0.56}}, "agreement": {"barrier_from_above": "The 4 functionals span 0.50 eV (27% of r²SCAN+rVV10's value), and agree on the sign.", "binding_energy": "The 4 functionals span 1.07 eV (31% of r²SCAN+rVV10's value), and agree on the sign.", "top_over_the_free_atom": "The 4 functionals span 1.57 eV (101% of r²SCAN+rVV10's value), and differ in sign."}, "rates": {"about": "log₁₀ of the passages a second of an atom at the upper landing, by Arrhenius's law with an assumed, and not calculated, attempt frequency of 10¹³ per second. It leaves out getting away on the far side, and the atom's leaving by easier ways.", "at_100_C": {"r²SCAN+rVV10": -12.1, "HSE06+rVV10": -16.2, "rev-vdW-DF2": -15.8, "RPBE": -18.9, "spread_in_decades": 6.8}, "at_400_C": {"r²SCAN+rVV10": -0.9, "HSE06+rVV10": -3.2, "rev-vdW-DF2": -2.9, "RPBE": -4.7, "spread_in_decades": 3.7}}, "landing_from_above": {"height_A": 1.88, "nearest_neighbours_A": {"W": [2.56, 2.6, 2.6]}, "guest_hirshfeld_moment_muB": 0.06, "guest_bader_charge_e": 0.1, "largest_move_of_a_sheet_atom_A": 0.2, "cell_moment_muB": {"r²SCAN+rVV10": 1.0, "HSE06+rVV10": 1.0, "rev-vdW-DF2": 1.0, "RPBE": 1.0}, "highest_filled_and_lowest_empty_level_from_the_upper_vacuum_eV": {"r²SCAN+rVV10": [-5.26, -4.85], "HSE06+rVV10": [-5.57, -4.71]}}, "top_of_the_path": {"height_A": 0.0, "nearest_neighbours_A": {"W": [2.27, 2.41, 2.45], "S": [2.44, 2.44]}, "guest_hirshfeld_moment_muB": 0.09, "guest_bader_charge_e": 0.0, "sheet_bonds_opened": ["S–W from 2.51 to 4.41 Å", "S–W from 2.51 to 4.41 Å"], "sheet_bonds_made": ["S–W from 3.65 to 2.41 Å", "S–W from 3.65 to 2.41 Å"], "largest_move_of_a_sheet_atom_A": 1.58, "cell_moment_muB": {"r²SCAN+rVV10": 1.0, "HSE06+rVV10": 1.0, "rev-vdW-DF2": 1.0, "RPBE": 1.0}, "highest_filled_and_lowest_empty_level_from_the_upper_vacuum_eV": {"r²SCAN+rVV10": [-5.63, -5.13], "HSE06+rVV10": [-5.89, -4.96]}, "energy_of_bending_the_sheet_alone_eV": 1.68}, "lower_minimum_with_an_atom_of_the_sheet_out_of_its_place": {"under_the_deepest_that_counts_eV": 0.12, "height_A": 1.77, "from_the_axis_A": 2.64, "nearest_neighbours_A": {"W": [2.56, 2.58, 2.63]}, "sheet_bonds_opened": ["S–W from 2.39 to 3.84 Å", "S–W from 2.51 to 4.97 Å"], "sheet_bonds_made": ["S–W from 3.65 to 2.38 Å", "S–W from 4.74 to 2.43 Å"]}, "path": {"about": "From above to below, in r²SCAN+rVV10, without the finer mesh. Energies count from the landing from above, and the images' include the smearing's entropy.", "steps": [{"minimum_eV": 0.0, "height_A": 1.88, "nearest_neighbours_A": {"W": [2.56, 2.6, 2.6]}}, {"hop": "climbed", "top_eV": 1.55, "images_height_A": [1.88, 2.26, 2.69, 3.0, 2.65, 2.13, 1.9, 1.75, 1.77], "images_eV": [0.0, 0.65, 1.28, 1.55, 1.39, 1.48, 1.38, 1.05, -0.12], "images_cell_moment_muB": [1.0, 1.0, 1.0, 1.0, 1.0, 1.0, 1.0, 1.0, 1.0], "its_dips_relaxed": [{"minimum_eV": 1.36, "height_A": 2.77, "nearest_neighbours_A": {"S": [2.21, 2.23, 2.29]}}]}, {"minimum_eV": -0.12, "height_A": 1.77, "nearest_neighbours_A": {"W": [2.56, 2.58, 2.63]}}, {"hop": "climbed", "top_eV": 1.61, "images_height_A": [1.77, 1.65, 1.8, 1.82, 1.35], "images_eV": [-0.12, 1.38, 1.37, 1.61, 1.05], "images_cell_moment_muB": [1.0, 1.0, 1.0, 1.0, 1.0]}, {"minimum_eV": 1.05, "height_A": 1.35, "nearest_neighbours_A": {"S": [2.21], "W": [2.43, 2.56, 2.75]}}, {"hop": "climbed", "top_eV": 1.84, "images_height_A": [1.35, 0.8, 0.0, -0.52, -1.05, -1.35], "images_eV": [1.05, 1.42, 1.84, 1.66, 1.19, 1.05], "images_cell_moment_muB": [1.0, 1.0, 1.0, 1.0, 1.0, 1.0]}, {"minimum_eV": 1.05, "height_A": -1.35, "nearest_neighbours_A": {"S": [2.21], "W": [2.43, 2.56, 2.75]}}, {"hop": "a copy of another by symmetry", "top_eV": 1.61, "images_height_A": [-1.35, -1.82, -1.8, -1.65, -1.77], "images_eV": [1.05, 1.61, 1.37, 1.38, -0.12], "images_cell_moment_muB": [1.0, 1.0, 1.0, 1.0, 1.0]}, {"minimum_eV": -0.12, "height_A": -1.77, "nearest_neighbours_A": {"W": [2.56, 2.58, 2.63]}}, {"hop": "a copy of another by symmetry", "top_eV": 1.55, "images_height_A": [-1.77, -1.75, -1.9, -2.13, -2.65, -3.0, -2.69, -2.26, -1.88], "images_eV": [-0.12, 1.05, 1.38, 1.48, 1.39, 1.55, 1.28, 0.65, 0.0], "images_cell_moment_muB": [1.0, 1.0, 1.0, 1.0, 1.0, 1.0, 1.0, 1.0, 1.0], "its_dips_relaxed": [{"minimum_eV": 1.36, "height_A": -2.77, "nearest_neighbours_A": {"S": [2.21, 2.23, 2.29]}}]}, {"minimum_eV": 0.0, "height_A": -1.88, "nearest_neighbours_A": {"W": [2.56, 2.6, 2.6]}}], "crosses_this_far_from_the_axis_A": 2.8, "higher_paths_tops_eV": [1.88, 1.88, 2.42]}, "structures": {"about": "Cartesian positions in Å, from r²SCAN+rVV10, of the guest and of 24 of the sheet's atoms about its way.", "cell": [[14.265, 8.236, 0.0], [-14.265, 8.236, 0.0], [0.0, 0.0, 17.0]], "empty": ["W 3.91 -3.17 0.00", "W 2.15 -0.56 0.00", "S 3.81 -1.35 1.55", "S 3.81 -1.35 -1.55", "W 5.47 -0.45 0.00", "W -0.69 -0.40 0.00", "W -2.21 2.18 0.00", "S -2.34 4.01 1.55", "S -2.34 4.01 -1.55", "W 0.59 2.14 0.00", "S 2.17 1.25 1.56", "S 2.17 1.25 -1.56", "W -0.79 4.97 0.00", "S 0.74 3.97 1.55", "S 0.74 3.97 -1.55", "W 3.87 2.24 0.00", "S 5.49 1.37 1.55", "S 5.49 1.37 -1.55", "W 2.35 4.97 0.00", "S 3.93 4.07 1.55", "S 3.93 4.07 -1.55", "W 0.79 -3.00 0.00", "S -2.14 -1.23 1.59", "S -2.14 -1.23 -1.59"], "landing_from_above": ["Cu -0.83 1.10 1.89", "W 3.90 -3.17 0.00", "W 2.16 -0.52 0.02", "S 3.82 -1.35 1.56", "S 3.81 -1.34 -1.54", "W 5.48 -0.45 0.00", "W -0.63 -0.58 -0.03", "W -2.22 2.22 0.00", "S -2.35 4.04 1.56", "S -2.33 4.04 -1.55", "W 0.63 2.20 0.03", "S 2.23 1.29 1.58", "S 2.18 1.27 -1.54", "W -0.78 4.99 0.01", "S 0.76 4.03 1.58", "S 0.75 4.00 -1.54", "W 3.89 2.25 0.01", "S 5.50 1.37 1.56", "S 5.49 1.37 -1.55", "W 2.35 4.99 0.01", "S 3.94 4.09 1.56", "S 3.93 4.08 -1.55", "W 0.75 -3.01 -0.01", "S -2.16 -1.30 1.58", "S -2.18 -1.29 -1.60"], "top_of_the_path": ["Cu 2.36 1.47 0.00", "W 3.94 -3.20 0.00", "W 2.08 -0.93 0.00", "S 3.81 -1.34 1.58", "S 3.81 -1.34 -1.58", "W 5.46 -0.37 0.00", "W -0.48 -0.78 0.00", "W -2.35 2.51 0.00", "S -2.40 4.22 1.60", "S -2.40 4.22 -1.60", "W 0.05 2.27 0.00", "S 0.78 0.51 1.59", "S 0.78 0.51 -1.59", "W -0.81 5.07 0.00", "S 0.72 3.96 1.55", "S 0.72 3.96 -1.55", "W 4.36 2.53 0.00", "S 5.67 1.42 1.61", "S 5.67 1.42 -1.61", "W 2.43 4.91 0.00", "S 4.07 4.22 1.61", "S 4.07 4.22 -1.61", "W 0.84 -3.24 0.00", "S -2.18 -1.31 1.58", "S -2.18 -1.31 -1.58"]}, "run_times": ["relaxation with r²SCAN+rVV10 in our DFT code (3 atoms): 5 s on 8 vCPUs (AMD EPYC).", "starting structures, relaxed by the learned potential PET-MAD-S 1.6 (77 atoms): 58 s on 4 vCPUs (AMD EPYC).", "r²SCAN+rVV10 relaxations in our DFT code, with searches for lower electronic states, 25 runs (77 to 78 atoms): 67 to 197 s each on 16 vCPUs (AMD EPYC).", "a search for resting places and paths, by the learned potential PET-MAD-S 1.6 (78 atoms): 1,164 s on 8 vCPUs (AMD EPYC).", "r²SCAN+rVV10 climbing elastic band in our DFT code, with a search for lower electronic states at its top, 6 runs (78 atoms): 475 to 1,141 s each on 16 vCPUs (AMD EPYC).", "single points in our DFT code, with searches for lower electronic states, by r²SCAN+rVV10, rev-vdW-DF2, RPBE, 4 runs (1 to 78 atoms): 31 to 483 s each on 16 vCPUs (AMD EPYC).", "HSE06+rVV10 single point in our DFT code, started from r²SCAN+rVV10's, with searches for lower electronic states, 4 runs (1 to 78 atoms): 22 to 38 s each on one H200.", "single points in our DFT code, with searches for lower electronic states, by r²SCAN+rVV10 (77 atoms): 140 s on 16 vCPUs (AMD EPYC).", "r²SCAN+rVV10 relaxation of the solid metal in our DFT code (1 atoms): 8 s on 8 vCPUs (AMD EPYC)."]}